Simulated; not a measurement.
{"material": "amorphous Zn₇₈Ga₁₅In₇ oxide", "family": "amorphous oxide semiconductors", "design": {"base": "Zn", "second": "Ga", "second_percent": 15, "third": "In", "third_percent": 7, "fourth": null, "fourth_percent": 0}, "nominal_atomic_percent": {"Ga": 7.11, "In": 3.32, "O": 52.61, "Zn": 36.97}, "method": "One cell of this glass, which learned potentials quenched from the melt and DFT then relaxed. One cell's values scatter about the glass's. Springs kept the hot anions from pairing. So fast a quench leaves more disorder than a real glass has, and the composition may really crystallise or unmix. VASP then calculated the cells in r²SCAN+rVV10 at one k-point, without spin. A cell counts as relaxed if no force is over 0.15 eV/Å. A learned potential proposes how the ions follow a strain or a field, and directions in which it slides are pinned. That can leave one cell's modulus a fifth too high. The moduli are Voigt's averages, an upper bound. Neighbours are counted within 1.32 times the cation's usual distance to its three nearest anions, and their means are over the cations. The mean bond length averages each kind of bond's median. The formation energy is from the elements' crystals and molecules, whose runs had their own cutoff and k-meshes, with no correction. The electrons' responses are plain r²SCAN's. The spectrum is of independent electrons on a finer mesh, with the empty bands raised by HSE06's shift. Tauc's line is fitted where α is 30,000 to 200,000 per cm, and no gap is given where it ends well below the cells' lowest transitions. The index is at 633 nm, from ε∞ in a finite field, with that spectrum's dispersion.", "check_against_measurements": {"summary": "Against measurements on dense films and bulk glasses of oxides and oxynitrides, this method's mean error, and its root-mean-square error in a change, were: density 1% low and 5% (45 cases); Young's modulus 18% low and 21% (29 cases); index 1% high and 3% (34 cases); dielectric constant κ 3% low and 37% (76 cases); Tauc gap 13% low and 23% (31 cases, and 1 with no value). Over amorphous materials of all sorts, they were 1% high and 2% for 50 bond lengths, and 1% high and 13% for 53 coordination numbers. No formation energy or thermal conductivity was compared.", "properties": {"density": {"bar": "met", "least_change_taken_as_resolved": "12%"}, "Young's modulus": {"bar": "missed, with an error in a change of 21% (23% among films), against a bar of 11% and 64% for predicting no change", "least_change_taken_as_resolved": "26%"}, "refractive index": {"bar": "missed, with an error in a change of 4.1% among films, against a bar of 3.5% and 19% for predicting no change", "least_change_taken_as_resolved": "7%"}, "dielectric constant κ": {"bar": "missed, with an error in a change of 37% (45% among films), against a bar of 15% and 90% for predicting no change", "least_change_taken_as_resolved": "57%"}, "mean bond length": {"bar": "missed, with an error in a change of 2.7% among films, against a bar of 2% and 22% for predicting no change", "least_change_taken_as_resolved": "4%"}, "mean coordination number": {"bar": "missed, with an error in a change of 13% (15% among films), against a bar of 10% and 69% for predicting no change", "least_change_taken_as_resolved": "17%"}}}, "atoms_in_the_cell": {"Ga": 7, "In": 3, "O": 50, "Zn": 35}, "density_g_per_cm3": 5.534, "youngs_modulus_gpa": 86.149, "mean_coordination": 4.311, "mean_bond_length_angstrom": 1.997, "formation_energy_ev_per_atom": -1.638, "bulk_modulus_gpa": 81.192, "shear_modulus_gpa": 32.554, "failures": [], "structure_from_the_learned_potential": {"cubic_cell_side_angstrom": 10.573, "positions_angstrom": {"Ga": [[10.492, 9.918, 2.603], [2.257, 5.796, 10.471], [5.736, 6.719, 3.843], [8.805, 1.565, 9.496], [9.914, 6.416, 10.361], [7.093, 1.048, 5.395], [1.009, 4.314, 6.156]], "In": [[1.1, 1.609, 0.951], [2.627, 7.416, 2.54], [4.172, 5.178, 8.24]], "O": [[0.358, 1.116, 2.983], [0.913, 6.903, 0.669], [4.545, 9.998, 9.565], [1.722, 1.478, 9.261], [7.969, 5.741, 7.43], [3.281, 2.85, 3.982], [3.23, 0.072, 3.863], [1.094, 0.494, 6.085], [0.23, 6.008, 6.318], [6.928, 7.247, 5.174], [8.68, 5.328, 0.645], [0.701, 3.32, 4.65], [2.909, 4.159, 9.756], [4.808, 6.54, 6.748], [4.184, 7.691, 4.011], [0.074, 3.276, 7.414], [4.36, 9.433, 6.873], [2.06, 5.889, 3.87], [8.81, 1.592, 5.171], [0.15, 10.104, 0.745], [5.922, 5.746, 9.633], [6.967, 8.674, 7.956], [6.036, 2.21, 4.436], [5.162, 2.147, 9.682], [9.593, 0.51, 8.173], [7.787, 0.349, 10.41], [6.561, 6.776, 2.22], [8.684, 9.408, 2.456], [9.443, 8.679, 6.054], [2.788, 4.65, 6.476], [10.067, 2.482, 10.455], [0.196, 5.303, 9.164], [3.478, 5.916, 1.287], [5.654, 4.934, 4.389], [6.823, 0.96, 7.214], [1.098, 3.737, 1.53], [1.423, 8.923, 8.621], [8.495, 3.786, 2.84], [2.098, 8.009, 5.981], [6.885, 9.941, 4.662], [3.181, 1.549, 1.084], [5.806, 3.935, 1.33], [0.857, 8.668, 3.55], [9.177, 6.718, 3.972], [5.354, 3.842, 7.048], [5.511, 0.394, 1.961], [2.881, 8.851, 1.127], [7.911, 3.162, 9.015], [8.867, 7.817, 9.831], [2.855, 6.755, 8.918]], "Zn": [[0.439, 6.747, 4.34], [9.227, 4.459, 8.128], [5.908, 0.603, 0.085], [5.352, 5.964, 0.957], [0.667, 9.254, 5.517], [1.367, 8.781, 10.537], [8.301, 8.541, 4.362], [3.473, 9.296, 5.179], [10.079, 1.626, 6.532], [3.506, 1.059, 9.59], [7.078, 4.259, 10.427], [6.967, 10.192, 2.757], [8.275, 5.845, 2.549], [8.929, 6.709, 6.06], [3.455, 8.648, 8.472], [1.979, 4.068, 3.176], [6.399, 5.38, 6.264], [5.814, 8.225, 6.39], [9.763, 3.827, 1.301], [6.545, 3.623, 3.148], [7.237, 7.007, 8.899], [8.591, 9.563, 7.559], [4.571, 1.472, 3.464], [3.229, 6.433, 5.511], [1.042, 0.14, 8.07], [1.286, 7.125, 7.619], [9.659, 2.604, 3.81], [5.72, 10.246, 8.06], [6.234, 2.565, 8.104], [3.611, 10.349, 1.897], [8.829, 9.386, 0.355], [1.836, 1.441, 4.459], [1.09, 3.371, 9.166], [4.164, 3.223, 0.537], [4.334, 3.667, 5.368]]}}, "structure_relaxed_by_dft": {"cubic_cell_side_angstrom": 10.557, "positions_angstrom": {"Ga": [[10.474, 9.911, 2.593], [2.209, 5.736, 10.471], [5.731, 6.72, 3.824], [8.793, 1.566, 9.474], [9.899, 6.437, 10.344], [7.078, 1.035, 5.388], [1.006, 4.304, 6.14]], "In": [[1.104, 1.611, 0.941], [2.6, 7.389, 2.531], [4.156, 5.164, 8.228]], "O": [[0.356, 1.136, 2.962], [0.901, 6.903, 0.71], [4.545, 9.965, 9.567], [1.723, 1.45, 9.258], [7.954, 5.728, 7.428], [3.277, 2.86, 3.963], [3.216, 0.077, 3.858], [1.106, 0.509, 6.077], [0.212, 5.988, 6.34], [6.928, 7.23, 5.167], [8.659, 5.336, 0.628], [0.696, 3.314, 4.629], [2.911, 4.123, 9.723], [4.797, 6.538, 6.747], [4.172, 7.693, 3.993], [0.073, 3.266, 7.412], [4.33, 9.419, 6.868], [2.053, 5.879, 3.878], [8.799, 1.574, 5.147], [0.162, 10.093, 0.733], [5.894, 5.729, 9.621], [6.936, 8.662, 7.94], [6.025, 2.216, 4.437], [5.154, 2.139, 9.66], [9.586, 0.501, 8.157], [7.776, 0.357, 10.411], [6.559, 6.788, 2.196], [8.666, 9.39, 2.456], [9.428, 8.667, 6.049], [2.785, 4.637, 6.476], [10.062, 2.484, 10.433], [0.239, 5.32, 9.164], [3.451, 5.866, 1.305], [5.644, 4.933, 4.372], [6.829, 0.954, 7.215], [1.123, 3.771, 1.475], [1.424, 8.887, 8.603], [8.483, 3.779, 2.808], [2.061, 7.968, 5.951], [6.853, 9.904, 4.661], [3.177, 1.544, 1.094], [5.798, 3.924, 1.327], [0.87, 8.665, 3.54], [9.189, 6.701, 3.966], [5.346, 3.841, 7.033], [5.496, 0.405, 1.973], [2.902, 8.812, 1.116], [7.906, 3.167, 9.0], [8.855, 7.83, 9.776], [2.85, 6.728, 8.93]], "Zn": [[0.466, 6.788, 4.413], [9.227, 4.467, 8.129], [5.899, 0.617, 0.102], [5.324, 5.962, 0.958], [0.659, 9.266, 5.512], [1.38, 8.763, 10.516], [8.301, 8.523, 4.349], [3.441, 9.277, 5.171], [10.06, 1.618, 6.52], [3.508, 1.045, 9.585], [7.065, 4.25, 10.413], [6.95, 10.175, 2.757], [8.277, 5.853, 2.537], [8.903, 6.687, 6.044], [3.469, 8.602, 8.485], [1.983, 4.08, 3.144], [6.393, 5.373, 6.251], [5.8, 8.227, 6.361], [9.759, 3.838, 1.278], [6.534, 3.613, 3.137], [7.195, 7.0, 8.887], [8.581, 9.524, 7.576], [4.558, 1.477, 3.459], [3.24, 6.42, 5.495], [1.049, 0.121, 8.054], [1.281, 7.095, 7.628], [9.636, 2.602, 3.79], [5.697, 10.243, 8.047], [6.23, 2.571, 8.086], [3.602, 10.315, 1.903], [8.822, 9.378, 0.347], [1.83, 1.463, 4.444], [1.111, 3.343, 9.13], [4.151, 3.218, 0.545], [4.328, 3.663, 5.357]]}}, "run_times": ["melt and quench on the learned potential PET-MAD-S 1.6 (with VASP's single points, to correct its pressure), 6 runs (95 to 99 atoms): 2,057 to 3,210 s each on 16 vCPUs (AMD EPYC, Intel Xeon).", "r²SCAN+rVV10 relaxation in VASP, 6 runs (95 to 99 atoms): 682 to 2,020 s each on 16 vCPUs (AMD EPYC).", "r²SCAN response to a field in VASP, 4 runs (97 to 99 atoms): 2,415 to 4,962 s each on 16 vCPUs (AMD EPYC, Intel Xeon).", "r²SCAN+rVV10 force constants in VASP, 4 runs (97 to 99 atoms): 1,526 to 2,773 s each on 16 vCPUs (AMD EPYC).", "r²SCAN+rVV10 elastic constants in VASP, 6 runs (95 to 99 atoms): 3,024 to 4,297 s each on 16 vCPUs (AMD EPYC).", "HSE06 levels in VASP, 4 runs (97 to 99 atoms): 231 to 379 s each on 16 vCPUs (AMD EPYC).", "r²SCAN optical spectrum in VASP, 4 runs (97 to 99 atoms): 2,008 to 2,177 s each on 16 vCPUs (AMD EPYC).", "r²SCAN response to a field in VASP (again, by damped steps, as the Born charges had missed their sum rule) (97 atoms): 3,856 s on 16 vCPUs (Intel Xeon)."]}